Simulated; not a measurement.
{"formula": "LiSi2BO6", "space_group": "P2_1", "property": "electric field gradients and quadrupole couplings", "method": {"name": "r²SCAN", "program": "dft", "known_error": "In our tests on 74 crystals, 83 quadrupole couplings of various elements lay typically 10% from the measured ones, and within 25% four times in five, though small ones can be far off."}, "notes": ["The gradients are for atoms at rest. Vzz is the tensor's principal value of largest size. A coupling is the size of eQVzz/h, for the isotope's tabulated quadrupole moment Q (Stone, IAEA, INDC(NDS)-0833, 2021). A site's number counts its element's sites in the structure's order.", "The remaining notes are on the crystal's structure and ground state.", "The gap in r²SCAN is typically 20 to 30% too narrow, by our tests."], "caution": "Some of these results are doubtful; see the notes after them.", "values": {"sites": {"Li1": {"Vzz_1e21_V_per_m2": -0.14, "asymmetry": 0.14, "isotope": "7Li", "quadrupole_coupling_size_MHz": 0.135, "highest_NQR_line_MHz": 0.068}, "Li2": {"Vzz_1e21_V_per_m2": -0.146, "asymmetry": 0.22, "isotope": "7Li", "quadrupole_coupling_size_MHz": 0.141, "highest_NQR_line_MHz": 0.071}, "Li3": {"Vzz_1e21_V_per_m2": -0.125, "asymmetry": 0.07, "isotope": "7Li", "quadrupole_coupling_size_MHz": 0.121, "highest_NQR_line_MHz": 0.061}, "Li4": {"Vzz_1e21_V_per_m2": -0.136, "asymmetry": 0.06, "isotope": "7Li", "quadrupole_coupling_size_MHz": 0.131, "highest_NQR_line_MHz": 0.066}, "Si1": {"Vzz_1e21_V_per_m2": 1.03, "asymmetry": 0.78}, "Si2": {"Vzz_1e21_V_per_m2": 1.1, "asymmetry": 0.9}, "Si3": {"Vzz_1e21_V_per_m2": 0.9, "asymmetry": 0.3}, "Si4": {"Vzz_1e21_V_per_m2": 1.12, "asymmetry": 0.86}, "Si5": {"Vzz_1e21_V_per_m2": -1.43, "asymmetry": 0.63}, "Si6": {"Vzz_1e21_V_per_m2": 1.19, "asymmetry": 0.66}, "Si7": {"Vzz_1e21_V_per_m2": 0.92, "asymmetry": 0.64}, "Si8": {"Vzz_1e21_V_per_m2": -1.36, "asymmetry": 0.89}, "B1": {"Vzz_1e21_V_per_m2": 0.163, "asymmetry": 0.14, "Vzz_axis": "at 62° to its shortest bond (to O)", "isotope": "11B", "quadrupole_coupling_size_MHz": 0.16, "highest_NQR_line_MHz": 0.08}, "B2": {"Vzz_1e21_V_per_m2": 0.198, "asymmetry": 0.31, "Vzz_axis": "at 70° to its shortest bond (to O)", "isotope": "11B", "quadrupole_coupling_size_MHz": 0.195, "highest_NQR_line_MHz": 0.099}, "B3": {"Vzz_1e21_V_per_m2": -0.188, "asymmetry": 0.72, "Vzz_axis": "at 27° to its shortest bond (to O)", "isotope": "11B", "quadrupole_coupling_size_MHz": 0.184, "highest_NQR_line_MHz": 0.1}, "B4": {"Vzz_1e21_V_per_m2": -0.163, "asymmetry": 0.92, "Vzz_axis": "at 36° to its shortest bond (to O)", "isotope": "11B", "quadrupole_coupling_size_MHz": 0.16, "highest_NQR_line_MHz": 0.091}, "O1": {"Vzz_1e21_V_per_m2": 8.65, "asymmetry": 0.65, "isotope": "17O", "quadrupole_coupling_size_MHz": 5.35, "highest_NQR_line_MHz": 1.5}, "O2": {"Vzz_1e21_V_per_m2": 9.23, "asymmetry": 0.52, "isotope": "17O", "quadrupole_coupling_size_MHz": 5.71, "highest_NQR_line_MHz": 1.64}, "O3": {"Vzz_1e21_V_per_m2": 8.98, "asymmetry": 0.28, "isotope": "17O", "quadrupole_coupling_size_MHz": 5.56, "highest_NQR_line_MHz": 1.64}, "O4": {"Vzz_1e21_V_per_m2": 9.3, "asymmetry": 0.43, "isotope": "17O", "quadrupole_coupling_size_MHz": 5.76, "highest_NQR_line_MHz": 1.67}, "O5": {"Vzz_1e21_V_per_m2": 8.57, "asymmetry": 0.63, "isotope": "17O", "quadrupole_coupling_size_MHz": 5.3, "highest_NQR_line_MHz": 1.49}, "O6": {"Vzz_1e21_V_per_m2": 8.83, "asymmetry": 0.19, "isotope": "17O", "quadrupole_coupling_size_MHz": 5.47, "highest_NQR_line_MHz": 1.63}, "O7": {"Vzz_1e21_V_per_m2": 8.6, "asymmetry": 0.23, "isotope": "17O", "quadrupole_coupling_size_MHz": 5.32, "highest_NQR_line_MHz": 1.58}, "O8": {"Vzz_1e21_V_per_m2": 8.76, "asymmetry": 0.56, "isotope": "17O", "quadrupole_coupling_size_MHz": 5.42, "highest_NQR_line_MHz": 1.54}, "O9": {"Vzz_1e21_V_per_m2": 8.96, "asymmetry": 0.58, "isotope": "17O", "quadrupole_coupling_size_MHz": 5.55, "highest_NQR_line_MHz": 1.57}, "O10": {"Vzz_1e21_V_per_m2": 8.7, "asymmetry": 0.3, "isotope": "17O", "quadrupole_coupling_size_MHz": 5.39, "highest_NQR_line_MHz": 1.59}, "O11": {"Vzz_1e21_V_per_m2": 10.2, "asymmetry": 0.33, "isotope": "17O", "quadrupole_coupling_size_MHz": 6.31, "highest_NQR_line_MHz": 1.85}, "O12": {"Vzz_1e21_V_per_m2": 8.91, "asymmetry": 0.59, "isotope": "17O", "quadrupole_coupling_size_MHz": 5.52, "highest_NQR_line_MHz": 1.56}, "O13": {"Vzz_1e21_V_per_m2": 9.09, "asymmetry": 0.52, "isotope": "17O", "quadrupole_coupling_size_MHz": 5.62, "highest_NQR_line_MHz": 1.61}, "O14": {"Vzz_1e21_V_per_m2": 9.0, "asymmetry": 0.46, "isotope": "17O", "quadrupole_coupling_size_MHz": 5.57, "highest_NQR_line_MHz": 1.61}, "O15": {"Vzz_1e21_V_per_m2": 9.05, "asymmetry": 0.26, "isotope": "17O", "quadrupole_coupling_size_MHz": 5.6, "highest_NQR_line_MHz": 1.66}, "O16": {"Vzz_1e21_V_per_m2": 8.58, "asymmetry": 0.65, "isotope": "17O", "quadrupole_coupling_size_MHz": 5.31, "highest_NQR_line_MHz": 1.49}, "O17": {"Vzz_1e21_V_per_m2": 9.48, "asymmetry": 0.48, "isotope": "17O", "quadrupole_coupling_size_MHz": 5.87, "highest_NQR_line_MHz": 1.69}, "O18": {"Vzz_1e21_V_per_m2": 9.16, "asymmetry": 0.19, "isotope": "17O", "quadrupole_coupling_size_MHz": 5.67, "highest_NQR_line_MHz": 1.69}, "O19": {"Vzz_1e21_V_per_m2": 8.79, "asymmetry": 0.57, "isotope": "17O", "quadrupole_coupling_size_MHz": 5.44, "highest_NQR_line_MHz": 1.55}, "O20": {"Vzz_1e21_V_per_m2": 9.22, "asymmetry": 0.17, "isotope": "17O", "quadrupole_coupling_size_MHz": 5.71, "highest_NQR_line_MHz": 1.7}, "O21": {"Vzz_1e21_V_per_m2": 9.09, "asymmetry": 0.58, "isotope": "17O", "quadrupole_coupling_size_MHz": 5.62, "highest_NQR_line_MHz": 1.59}, "O22": {"Vzz_1e21_V_per_m2": 8.54, "asymmetry": 0.37, "isotope": "17O", "quadrupole_coupling_size_MHz": 5.29, "highest_NQR_line_MHz": 1.55}, "O23": {"Vzz_1e21_V_per_m2": 9.27, "asymmetry": 0.42, "isotope": "17O", "quadrupole_coupling_size_MHz": 5.74, "highest_NQR_line_MHz": 1.67}, "O24": {"Vzz_1e21_V_per_m2": 10.2, "asymmetry": 0.29, "isotope": "17O", "quadrupole_coupling_size_MHz": 6.3, "highest_NQR_line_MHz": 1.86}}}, "structure": {"cell": {"a": 5.013, "b": 13.117, "c": 13.343, "beta": 90.03}, "sites": [["Li", "2a", 0.0875, 0, 0.0269], ["Li", "2a", 0.1622, 0.2813, 0.2271], ["Li", "2a", 0.3509, 0.787, 0.2914], ["Li", "2a", 0.3976, 0.5128, 0.4612], ["Si", "2a", 0.0017, 0.0744, 0.7314], ["Si", "2a", 0.065, 0.485, 0.6666], ["Si", "2a", 0.1687, 0.7147, 0.9768], ["Si", "2a", 0.2379, 0.2194, 0.518], ["Si", "2a", 0.2696, 0.8072, 0.5825], ["Si", "2a", 0.3216, 0.3038, 0.9168], ["Si", "2a", 0.4237, 0.0725, 0.228], ["Si", "2a", 0.4926, 0.4846, 0.1675], ["B", "2a", 0.1017, 0.01, 0.5376], ["B", "2a", 0.1491, 0.2822, 0.7132], ["B", "2a", 0.3362, 0.779, 0.7885], ["B", "2a", 0.4138, 0.5097, 0.9617], ["O", "2a", 0.0255, 0.8722, 0.2967], ["O", "2a", 0.0381, 0.6968, 0.2755], ["O", "2a", 0.0693, 0.7455, 0.509], ["O", "2a", 0.0823, 0.495, 0.5461], ["O", "2a", 0.077, 0.5223, 0.3752], ["O", "2a", 0.1139, 0.224, 0.9658], ["O", "2a", 0.1399, 0.0667, 0.2856], ["O", "2a", 0.1376, 0.7695, 0.8682], ["O", "2a", 0.1739, 0.7911, 0.697], ["O", "2a", 0.194, 0.5292, 0.1833], ["O", "2a", 0.2228, 0.5943, 0.9644], ["O", "2a", 0.2405, 0.4186, 0.9505], ["O", "2a", 0.2805, 0.0976, 0.5238], ["O", "2a", 0.2886, 0.9253, 0.5499], ["O", "2a", 0.3064, 0.0471, 0.76], ["O", "2a", 0.323, 0.2711, 0.624], ["O", "2a", 0.3365, 0.2911, 0.7964], ["O", "2a", 0.3616, 0.5112, 0.7055], ["O", "2a", 0.3903, 0.0185, 0.1194], ["O", "2a", 0.3846, 0.7753, 0.0432], ["O", "2a", 0.4201, 0.0025, 0.9477], ["O", "2a", 0.4304, 0.2629, 0.4306], ["O", "2a", 0.48, 0.3657, 0.1983], ["O", "2a", 0.4816, 0.1921, 0.2162]], "relaxed_in": "r²SCAN", "starting_structure": "a measured one from the Crystallography Open Database"}, "ground_state": {"method": "r²SCAN", "program": "dft", "energy_above_hull_meV_per_atom": 1, "magnetic_order": "none"}, "notes_on_the_results": {"notes": ["By Löwdin's projections, B1's p orbital along the axis of Vzz holds 0.59 electrons, and the two across it 0.59 each on average; B2's p orbital along the axis of Vzz holds 0.59 electrons, and the two across it 0.59 each on average; B3's p orbital along the axis of Vzz holds 0.59 electrons, and the two across it 0.58 each on average. These counts move charge from anions to cations, so they compare only between sites with like neighbours, and to about 0.03 electron. In our tests an imbalance of under 0.2 electron followed the gradient poorly.", "Where the asymmetry is near 1, Vzz's sign and axis say little."]}, "run_times": {"this_property": ["r²SCAN single point with electric field gradients (80 atoms, 40 k-points): 32 s on 16 vCPUs (AMD EPYC).", "r²SCAN single point (80 atoms, 40 k-points): 71 s on 16 vCPUs (AMD EPYC).", "Together these used 27 vCPU-minutes."]}}